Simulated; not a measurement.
{"material": "anatase TiO₂ with 2 La for Ti and 1 W for Ti in 16 formula units, in the lowest arrangement found, stress-free", "wanted": "its permittivity, soft modes and gap, as a capacitor's dielectric", "series": ["anatase TiO₂ with 2 La for Ti in 16 formula units, made neutral, in the lowest arrangement found, stress-free: what makes it neutral changes", "anatase TiO₂ with n times 2 La for Ti and 1 W for Ti, in the lowest arrangement found, stress-free: the share changes", "anatase TiO₂ with 2 M for Ti and 1 W for Ti in 16 formula units, in the lowest arrangement found, stress-free: M changes", "anatase TiO₂ with 2 La for Ti and 1 M for Ti in 16 formula units, in the lowest arrangement found, stress-free: M changes"], "method": "Plane-wave PAW DFT in VASP 6.6.1 (a patched build, r10 and r13), at 0 K and without spin, in a neutral periodic cell, Ti₁₃La₂WO₃₂. It has a cutoff of 600 eV, mostly the GW potentials, a correction for Pulay stress, and 4 k-points, moved a quarter of a step off Γ. The learned potential PET-MAD relaxed all 23 distinct arrangements of the added and missing atoms. It then searched for distortions from 197 shaken starts, and PBEsol relaxed its lowest 6 minima and went on from the lowest. The arrangements had two searches, of which the second and longer favoured symmetric ones, and replaced the first only if PBEsol put it 3 meV per formula unit lower. As the cell repeats, its added La and W atoms form endless rows of sites under 4 Å apart. Each functional relaxed the atoms and the lattice itself, and went on downhill wherever a vibration at Γ was unstable, alone or with a strain, whose stiffness was taken from the learned potential. So only distortions with this cell's period were tried. PBEsol had put another form of the anatase cell, with 3.3% less volume, within 9 meV per formula unit of its own, so r²SCAN+rVV10 and the LDA then relaxed it too. Since the functionals then had different forms of the anatase cell, PBEsol relaxed another functional's form too. That gave no minimum of this phase over 0.5 meV per formula unit below the one that each functional already had, which may be such a form itself. Each functional's values are for the lowest minimum of this phase that it reached, to within 0.5 meV per formula unit, and any force constants that it takes from PBEsol are for PBEsol's own relaxation of that form or of its start. Force constants are by central differences: along all 141 directions in PBEsol, and along the soft and polar ones (26 in r²SCAN+rVV10 and 28 in the LDA) in the others, with PBEsol's between the rest. Optical permittivities and Born charges are by perturbation theory, which VASP doesn't have for meta-GGAs. So each permittivity that is labelled r²SCAN+rVV10 has that functional's structure and forces, but PBEsol's optical part and Born charges on that structure. For fields of 1 MV/cm, the atoms are relaxed at fixed strain under the field's forces on their zero-field Born charges, with the symmetry that the field leaves. Gaps are on a finer mesh through Γ. A hybrid's is for the r²SCAN+rVV10 structure, as PBEsol's gap there plus the hybrid's change from it on a coarse mesh. The dielectric-dependent hybrid is PBE0 with its share of exact exchange set to 1 over PBEsol's mean optical permittivity there.", "definitions": "Permittivities are relative and at fixed strain, for one domain with classical ions at 0 K, and have no part from moving walls, hopping defects or carriers. a, b and c are the conventional axes of the ideal anatase structure, as this cell deforms them. Where it shears them, values along a, b and c are along the three perpendicular directions that lie nearest to them. A mean is a third of the trace. A numerical range is for every force constant being 0.1 eV/Å² stiffer or softer, and a permittivity is given as over a value where a direction that carries a dipole is too flat to resolve. The permittivity between two fields is the change in electric displacement over the change in field, each applied to the relaxed cell. An axis's soft mode is the lowest transverse vibration that gives at least a tenth of the ions' permittivity along it, or else the one that gives most. Where several give about a tenth, a slight change in the forces can change which that is. A negative frequency is an imaginary one. A polar distortion is one that allows a polarisation which the ions on their ideal sites wouldn't, and may be only a dopant's off-centring. Shifts are from the nearest ideal sites, less the anions' mean shift. Their polarisation has no part from the electrons, and includes that of the atoms that move around a dopant or vacancy, which isn't ferroelectricity. Space groups hold within 0.012 Å, and coordinations are Hoppe's effective ones. A cell's framework is the bonds of the cations on Ti's sites, up to 1.3 times each one's mean length. The cell counts as its phase while it keeps most of the ideal framework's bonds, gains few others, and keeps roughly its shape, so it may be tilted, distorted, or rebuilt around a dopant.", "known_errors": ["Against measurements, where the first method is judged by marks that were set beforehand. In these checks alone, a cell with any polar distortion counts as having a 1/ε of 0, since none of the measured crystals is ferroelectric.", "1/ε of rutile, anatase, SnO₂ and GeO₂ at room temperature, in r²SCAN+rVV10, PBEsol and the LDA: 7 values are off by a mean 27%, 31% and 21%, or with signs −23%, −31% and −19% (mark 20%). That misses.", "1/ε of rutile, titanates and BaZrO₃ under 50 K, in r²SCAN+rVV10, PBEsol and the LDA: 6 values are off by a mean 32%, 49% and 31%, or with signs −27%, −49% and −2.7% (mark 20%). That misses.", "1/ε between undoped oxides or their axes, in r²SCAN+rVV10, PBEsol and the LDA: 20 changes are off by 23%, 24% and 26% of their mean size (mark 50%); the sign is right in 20, 20 and 20 of 20 (mark 80%). That passes. Scored again afterwards, with each polar cell's own permittivity: 20 changes are off by 24%, 26% and 26% of their mean size; the sign is right in 20, 19 and 20 of 20.", "1/ε with doping or alloying, in rutile, perovskites and MgO, where Al in rutile has only a sign, in r²SCAN+rVV10, PBEsol and the LDA: 7 changes are off by 132%, 122% and 136% of their mean size (mark 50%); the sign is right in 8, 5 and 7 of 10 (mark 80%). That misses. Scored again afterwards, with each polar cell's own permittivity: 7 changes are off by 62%, 72% and 63% of their mean size; the sign is right in 8, 6 and 7 of 10.", "SrTiO₃'s permittivity between ±1 MV/cm at room temperature, from a fit that is probably extrapolated, and which of two directions in rutile a field lowers more, in r²SCAN+rVV10, PBEsol and the LDA: 1 value is off by 39%, 54% and 17%, or with signs 39%, 54% and 17% (mark 30%); the sign is right in 1, 1 and 1 of 1 (mark 100%). That misses.", "Undoped oxides' soft modes at room temperature, in r²SCAN+rVV10, PBEsol and the LDA: 11 values are off by a mean 17%, 27% and 15%, or with signs −14%, −27% and −9% (mark 15%). That misses.", "Undoped oxides' lattice constants at room temperature, in r²SCAN+rVV10, PBEsol and the LDA: 12 values are off by a mean 0.2%, 0.3% and 1.2%, or with signs −0.2%, −0.3% and −1.2% (mark 0.5%). That passes.", "Undoped oxides' optical permittivity, which for the first method is PBEsol's on its structure, in r²SCAN+rVV10, PBEsol and the LDA: 7 values are off by a mean 15%, 16% and 15%, or with signs 15%, 16% and 15% (mark 10%). That misses.", "Undoped oxides' gaps, mostly optical ones, in HSE06, the dielectric-dependent hybrid, r²SCAN+rVV10, PBEsol and the LDA: 18 values are off by a mean 8%, 6%, 29%, 42% and 40%, or with signs −2.6%, 3.0%, −29%, −42% and −40% (mark 10%); 11 changes are off by 38%, 20%, 38%, 48% and 43% of their mean size (mark 50%); the sign is right in 10, 11, 10, 9 and 10 of 11 (mark 80%). That passes.", "A ferroelectric cell's permittivity is that of one frozen domain. So a dopant or strain that makes it more polar can lower it here, and yet raise it at room temperature, by bringing the Curie point nearer. No such permittivity has a check against measurements.", "A finer k-mesh moved a soft mode's force constant by up to 0.1 eV/Å² in rutile, anatase and SrTiO₃, which is about 3% of a permittivity of 100, and 30% of one of 1,000. Equivalent axes can differ by as much. Four cases were repeated whole on finer meshes, which moved their gaps by under 1%.", "In the first 63 repeats in Quantum ESPRESSO, with other potentials, PBEsol's 1/ε differed by a median 3%. Soft crystals differed more: KTaO₃'s permittivity was about 330 here and 2,500 there, and BaO's 109 and 75.", "A doped cell is one arrangement, and not an average over them. So the arrangement, and the cell's shape, can decide the sign of a change, and of a trend with the share.", "The learned potential slightly favours polar forms. Of the first 135 cells that were searched again from another seed, two ended lower, by 1 and 4 meV per formula unit. "], "doubts": ["Some of these results are doubtful; see the notes after them."], "static_permittivity_along_a_b_c": {"PBEsol": [59.7, 47.1, 25.9], "LDA": [37.5, 77.6, 24.4]}, "mean_static_permittivity": {"PBEsol": 44.2, "LDA": 46.5}, "principal_static_permittivities": {"PBEsol": [24.6, 47.4, 60.7], "LDA": [24.3, 37.6, 77.6]}, "optical_permittivity_along_a_b_c": {"PBEsol": [6.0, 6.18, 5.57], "LDA": [6.17, 6.51, 5.78]}, "along each form's most polarisable axis (b in r²SCAN+rVV10 and the LDA, by r²SCAN+rVV10's values; a in PBEsol)": {"static_permittivity's_numerical_range": {"PBEsol": [57.7, 62.1], "LDA": [71.8, 86.0]}, "permittivity_between_fields_of_±1_MV_per_cm": {"PBEsol": 58.5, "LDA": 62.1}, "polarisation_gained_in_each_field_uC_per_cm2": {"PBEsol": [4.96, 5.22], "LDA": [5.41, 5.41]}, "energy_stored_in_each_field_J_per_cm3": {"PBEsol": [2.44, 2.59], "LDA": [2.47, 2.47]}}, "soft_mode_along_a_b_c_per_cm": {"PBEsol": [74, 228, 279], "LDA": [269, 57, 110]}, "its_share_of_the_ions'_permittivity": {"PBEsol": [0.13, 0.13, 0.12], "LDA": [0.13, 0.25, 0.08]}, "the_cell's_lowest_and_highest_optical_vibration_per_cm": {"PBEsol": [51, 928]}, "gap_eV": {"PBEsol": 2.07, "LDA": 2.11, "HSE06": 3.66, "dielectric-dependent hybrid": 3.62}, "dielectric-dependent_hybrid's_share_of_exact_exchange": 0.165, "space_group": {"r²SCAN+rVV10": "P1, with a polar distortion", "PBEsol": "P1, with a polar distortion", "LDA": "Pm, with a polar distortion"}, "a_b_c_A": {"PBEsol": [3.848, 3.766, 10.326], "LDA": [3.779, 3.68, 10.185]}, "angles_deg": {"PBEsol": [89.5, 89.8, 90.0], "LDA": [90.0, 96.0, 90.0]}, "volume_per_formula_unit_A3": {"PBEsol": 37.41, "LDA": 35.22}, "mean_polar_shift_of_Ti_along_a_b_c_A": {"PBEsol": [0.013, 0.003, -0.009], "LDA": [-0.059, 0.0, -0.002]}, "polarisation_of_the_ions'_shifts_by_formal_charges_uC_per_cm2": {"PBEsol": 4.7, "LDA": 18.1}, "changes": {"from": "anatase TiO₂, stress-free", "1000 over the mean static permittivity": {"PBEsol": 3.3, "LDA": -0.9, "methods_agree_on_the_sign": "no"}, "the permittivity between fields of ±1 MV/cm along the most polarisable axis": {"PBEsol": -4.1, "LDA": 9.0, "methods_agree_on_the_sign": "no"}, "the gap, in eV": {"PBEsol": -0.07, "LDA": 0.0, "HSE06": -0.03, "dielectric-dependent hybrid": 0.12, "methods_agree_on_the_sign": "no"}}, "second_code": {"method": "PBEsol in Quantum ESPRESSO 7.5, with PseudoDojo's norm-conserving potentials at 100 Ry, on VASP's PBEsol structure and k-points. It has its own optical permittivity, Born charges and forces, with the ions free only along VASP's responses to fields. A negative inverse means that this structure is unstable there.", "1000_over_each_principal_static_permittivity": {"VASP": [16.5, 21.1, 40.6], "Quantum ESPRESSO": [17.2, 21.9, 40.7]}, "mean_optical_permittivity": {"VASP": 5.92, "Quantum ESPRESSO": 5.86}, "its_pressure_less_VASP's_GPa": -0.5}, "notes_on_the_results": {"doubts": ["The anatase cell ends in another form in PBEsol than in r²SCAN+rVV10 and the LDA, so their values are for different structures, in which some distances differ by about 2.7 Å or more, even at one volume.", "The anatase cell is partly rebuilt, since in r²SCAN+rVV10 and the LDA its framework has 4 bonds that the ideal phase lacks.", "The functionals differ more than twofold on the polarisation of its ions' shifts, so their static permittivities are for different states.", "In r²SCAN+rVV10, PBEsol and the LDA the cell is polar, so its permittivity may be a frozen ferroelectric's, and far from that at room temperature."]}, "run_times": ["a search with the learned potential PET-MAD (48 atoms): 245 s on 16 vCPUs (Intel Xeon).", "a search with the learned potential PET-MAD (48 atoms): 420 s on 32 vCPUs (AMD EPYC).", "PBEsol permittivity and Born charges by perturbation theory in Quantum ESPRESSO (48 atoms): 2,505 s on 32 vCPUs (AMD EPYC).", "PBEsol forces on displaced atoms in Quantum ESPRESSO, 3 runs (48 atoms): 584 to 719 s each on 32 vCPUs (AMD EPYC, Intel Xeon)."]}